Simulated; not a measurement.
{"formula": "LiTaO2", "space_group": "P6_3/mmc", "property": "point defect", "of": {"defect": "interstitial H"}, "method": {"name": "DD-RSH-CAM supercell at one k-point, with the atoms held where r²SCAN left them after a search in PBEsol, and corrected for its size", "program": "VASP 6.6.1, with our DFT code for the band gap and the permittivities, and pydefect 0.10.1 for the correction", "known_error": "Hydrogen's levels were 0.13 eV from measured ones on average in eight semiconductors."}, "notes": ["Charges from +1 to −1 were calculated, in a supercell of 96 atoms whose images lie 10.0 Å apart. There, at one mean-value k-point, away from Γ, VASP relaxed twelve defect structures with PBEsol, and then, with r²SCAN, the best at each charge that the defect held. A relaxation stops, often at its first step in the second functional, once it is predicted to gain under 4 meV more in the first or 8 meV in the second, and that gain is counted. One that runs out of steps may have up to 50 meV left. The size correction (after Kumagai and Oba) uses a static permittivity of 8.7 to 16.7 by axis.", "Only its likeliest places were calculated, so a lower one may have been missed. Only the nearest neighbours are listed, so longer bonds may be left out.", "The remaining notes are on the crystal's structure and ground state.", "The gap in r²SCAN is typically 20 to 30% too narrow, by our tests.", "With spin–orbit coupling a gap in r²SCAN is usually too narrow, so it needn't be nearer the real one than the gap without."], "values": {"host_band_gap_eV": 2.96, "stable_charges": [1, -1], "transition_levels": [{"charges": "+1/-1", "above_valence_band_eV": 1.93, "below_conduction_band_eV": 1.02}]}, "structure": {"cell": {"a": 2.891, "c": 10.48}, "sites": [["Li", "2a", 0, 0, 0], ["Ta", "2c", "1/3", "2/3", 0.25], ["O", "4f", "1/3", "2/3", 0.6227]], "relaxed_in": "r²SCAN", "starting_structure": "a calculated one from the Alexandria database"}, "ground_state": {"method": "r²SCAN", "program": "our DFT code", "energy_above_hull_meV_per_atom": 0, "magnetic_order": "none"}, "notes_on_the_results": {"notes": ["VASP then ran DD-RSH-CAM on four of the defect's structures and on the perfect cell, with the atoms held. Those are the states that were stable in r²SCAN or might become so, and the hybrid hasn't tested any other charge. The valence-band top is the perfect cell's highest level, moved by r²SCAN's step from its k-point to the true top, and the gap of 3.0 eV is DD-RSH-CAM's by our DFT code. These values leave out spin–orbit coupling, which narrows the ground state's gap by 0.22 eV. DD-RSH-CAM's share of exact exchange falls from 100% at short range to 14% at long range, which is the inverse of the crystal's electronic permittivity, and is half way between at 0.3 Å. Where a band edge is made of d levels whose shell isn't full, DD-RSH-CAM's gap can be far too wide: by 1 to 3 eV in the monoxides from MnO to NiO (Liu et al., 2020, J. Phys.: Condens. Matter 32, 015502). In our tests it is 0.7 eV too wide in TiO₂, whose shell is empty, and in LiCoO₂, whose cobalt has no moment, it is 6.5 eV where HSE06 gives 4.2.", "As the Fermi level rises through the gap, the defect's charge goes from +1 to −1. (+1/−1) lies 1.93 eV above the valence-band top and 1.02 eV below the conduction-band bottom. It takes more than one electron at once (negative U), and there the charge 0 lies 0.30 eV higher.", "Counting from the valence-band top, the study from r²SCAN's energies, in HSE06's gap of 2.7 eV, has (+1/−1) at 1.75 eV. That puts (+1/−1) 0.94 eV below HSE06's conduction-band bottom.", "At a charge of +1, it has 3 Ta at 1.75 Å. At a charge of −1, it has 3 Li at 1.76 to 1.83 Å, 1 Ta at 1.78 Å and 4 O at 2.01 to 2.11 Å."]}, "run_times": {"this_property": ["Our DFT code, r²SCAN DFPT permittivity and Born charges with their ground state (8 atoms, 243 k-points, further k-points of its own for the field's response): 13 s on 4 vCPUs (AMD EPYC).", "Our DFT code, RPA@r²SCAN dielectric matrix at one q-point with its ground state (8 atoms, 9 k-points, 681 empty bands, 150 eV screening cutoff): 6 s on 4 vCPUs (AMD EPYC).", "Our DFT code, DD-RSH-CAM single point (8 atoms, 192 k-points): 13 s on 16 vCPUs (AMD EPYC).", "Our DFT code, DD-RSH-CAM's screened stand-in single point with band energies (8 atoms, 192 k-points, bands at 3 k-points): 29 s on 16 vCPUs (AMD EPYC).", "Our DFT code, r²SCAN single point (8 atoms, 192 k-points): 3 s on 4 vCPUs (Intel Xeon 6975P-C).", "Our DFT code, HSE06 single point with band energies (8 atoms, 192 k-points, bands at 3 k-points): 24 s on 16 vCPUs (AMD EPYC).", "Our DFT code, r²SCAN single point with band energies (8 atoms, 300 k-points, bands at 4 k-points): 6 s on 4 vCPUs (AMD EPYC).", "Our DFT code, r²SCAN DFPT Γ-point phonons, permittivity and Born charges with their ground state (8 atoms, 243 k-points, further k-points of its own for the field's response): 12 s on 16 vCPUs (AMD EPYC).", "pydefect, finite-size charge corrections, 28 runs: 2 to 4 s each on 4 vCPUs, summing to 80 s.", "Its runs, timed or not, include those on the perfect crystal, and the semilocal search for the defect's structures."]}}